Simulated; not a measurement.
{"material": "amorphous Sc₀.₈Ho₀.₂O₁.₀₉N₀.₂₇ on monolayer WSe₂", "family": "amorphous insulators on monolayer channels", "design": {"channel": "WSe2", "host": "Sc", "guest": "Ho", "share": 0.2, "nitrogen": 0.2}, "what": "one periodic stack of amorphous Sc₀.₈Ho₀.₂O₁.₀₉N₀.₂₇ and monolayer WSe₂, with two interfaces", "formula": "Ho11Sc43W12H8N16O61Se24", "method": "A stack is periodic, with one perfect trigonal prismatic sheet of 12 formula units between the two faces of a film of the insulator. The film was melted and quenched alone by the learned potential PET-MAD, with every mass set to 25 u, and four hydrogens on each face, which extra anions balance (two H₂O in an oxide). Restraints kept it within 21 Å, the anions apart, and each hydrogen on an anion near its face. That potential, with D3's dispersion, laid the sheet on the film and set the stack's height. Then r²SCAN+rVV10 relaxed its atoms for up to about eight steps at Γ, and r²SCAN at one other k-point lined up the sheet and the film's middle by the potentials at their atoms. The insulator's edges are medians over 6 cells of the glass alone, which PET-MAD quenched and r²SCAN relaxed. They are from PBE0 with 1/ε∞ of exact exchange, in one snapshot of PET-MAD's zero-point and 300 K vibrations. The sheet is cut from the 2H crystal, as r²SCAN+rVV10 relaxes that. Its edges are the free sheet's in HSE06, each moved as spin–orbit coupling moves r²SCAN's. The code is our DFT code, but for the crystal, the spin–orbit shifts and the glass's ε∞, which are VASP's.", "check_against_measurements": {"summary": "This method failed its check, against 20 barriers for holes by photoemission on MoS₂ and WS₂ of one or more layers. A change of insulator was 1.31 eV off (root mean square), where 0.5 was allowed and predicting no change gives 1.28. The values were 1.0 eV off, and the worst, one each of TiO₂ and ZnO, 2.5 eV. Three changes of channel on silica were 0.95 eV off, against 0.57. Six conduction edges by internal photoemission were from 0.4 eV too low to 1.4 eV too high. These figures are from before hydrogen was tethered to the anions in the melt. The channel's gap, which the barrier for electrons subtracts, is unchecked, as are the density, the permittivity and the bonds.", "properties": {}}, "known_limit": "Where our DFT code holds a lanthanide's 4f shell in the core, it uses pslibrary's PAW files with an added f projector. That projector was set by agreement with VASP, so a repeat in VASP isn't wholly independent.", "caveats": ["The barriers rest on the dipoles of the film's faces, which the potential and the assumed amount of hydrogen set, and the standard errors leave that out. The potential feels no long-range field, and nothing keeps a film unpolarised. So a stack's barriers are for the film's middle, between faces whose own can differ by 2 eV. An insulator that is grown on a sheet may meet it quite differently, and its screening of the sheet's gap isn't included.", "A stack has a gap if r²SCAN gives it over 0.3 eV at its one k-point. The others are averaged in, and the mean is unsound if they are the majority.", "The learned potential treated Ho as Y. DFT has Ho with its 4f shell in the core, so the edges leave out any 4f levels.", "By our own rule, a cell is partly crystallised if its cations' strongest Bragg peak is over half a perfect crystal's. Glassy ones have 0.15 to 0.4 of it, and some lie between.", "The hybrid's gaps of these glasses can miss those of real films by about 2 eV either way. Silica's is 9.9 eV against a measured 8.9 (Afanas'ev and Stesmans, 2000).", "The quick quench leaves defects in some films, such as molecules of water, or silicon with under four anions."], "this_stack": {"electron_barrier_ev": 2.169, "hole_barrier_ev": 0.515, "r2scan_gap_at_one_k_point_ev": 1.139}, "mean_of_all_stacks": {"electron_barrier_ev": 2.282, "hole_barrier_ev": 0.401, "percent_with_a_gap": 100.0}, "partly_crystallised": false, "strongest_bragg_peak_of_the_cations": 0.359, "closest_pair_across_without_hydrogen": {"atoms": "Se–O", "angstrom": 2.92}, "hydrogens_on_no_anion": 0, "oxygens_with_two_or_more_hydrogens": 0, "quench_ps": 14.4, "structure_from_learned_potential": {"lattice_angstrom": [[11.424, 0.0, 0.0], [-5.712, 9.894, 0.0], [0.0, 0.0, 24.274]], "sites_fractional": [["W", 0.1733, 0.6642, 0.0602], ["Se", 0.8406, 0.329, 0.9913], ["Se", 0.8386, 0.3288, 0.1255], ["W", 0.3396, 0.9947, 0.059], ["Se", 0.0071, 0.6624, 0.991], ["Se", 0.0063, 0.6629, 0.1284], ["W", 0.1752, 0.1617, 0.0586], ["Se", 0.8403, 0.8273, 0.9905], ["Se", 0.8406, 0.8281, 0.128], ["W", 0.3405, 0.4953, 0.0604], ["Se", 0.0078, 0.1621, 0.9903], ["Se", 0.0097, 0.1602, 0.127], ["W", 0.5049, 0.8275, 0.0591], ["Se", 0.1719, 0.4958, 0.9933], ["Se", 0.1718, 0.4955, 0.1282], ["W", 0.5063, 0.328, 0.0595], ["Se", 0.1734, 0.9942, 0.9902], ["Se", 0.1742, 0.9958, 0.1279], ["W", 0.6742, 0.6614, 0.0595], ["Se", 0.3408, 0.33, 0.9909], ["Se", 0.3396, 0.3277, 0.1279], ["W", 0.842, 0.9944, 0.059], ["Se", 0.5062, 0.6608, 0.9911], ["Se", 0.5091, 0.6636, 0.1278], ["W", 0.6711, 0.1613, 0.0588], ["Se", 0.3392, 0.8275, 0.9903], ["Se", 0.3404, 0.8295, 0.1282], ["W", 0.8397, 0.4974, 0.0594], ["Se", 0.5059, 0.1617, 0.9903], ["Se", 0.5054, 0.1607, 0.1278], ["W", 0.007, 0.8288, 0.0596], ["Se", 0.6729, 0.4946, 0.9905], ["Se", 0.6724, 0.4943, 0.1285], ["W", 0.0068, 0.3268, 0.0598], ["Se", 0.6736, 0.9945, 0.9907], ["Se", 0.6733, 0.9945, 0.1258], ["O", 0.6237, 0.645, 0.7043], ["Sc", 0.8248, 0.7448, 0.2899], ["O", 0.8377, 0.1495, 0.6515], ["O", 0.6299, 0.6003, 0.2691], ["Sc", 0.9415, 0.997, 0.7672], ["O", 0.5755, 0.4288, 0.5642], ["Sc", 0.0027, 0.8377, 0.5359], ["Sc", 0.2608, 0.5798, 0.5733], ["O", 0.0953, 0.3206, 0.2863], ["O", 0.2072, 0.1346, 0.6545], ["Sc", 0.5082, 0.5347, 0.5171], ["Sc", 0.4429, 0.0494, 0.4329], ["Sc", 0.0228, 0.2929, 0.3683], ["Sc", 0.1636, 0.7997, 0.4262], ["O", 0.1836, 0.5172, 0.4936], ["O", 0.9841, 0.5192, 0.5685], ["Sc", 0.8432, 0.2007, 0.7396], ["Sc", 0.2841, 0.1789, 0.4915], ["Sc", 0.645, 0.8127, 0.7544], ["O", 0.89, 0.3499, 0.334], ["Sc", 0.5518, 0.7276, 0.2634], ["Sc", 0.4877, 0.1199, 0.696], ["O", 0.7557, 0.3676, 0.5011], ["O", 0.6034, 0.3657, 0.3451], ["O", 0.605, 0.8409, 0.6682], ["Ho", 0.9836, 0.0801, 0.2684], ["O", 0.8251, 0.5893, 0.6466], ["O", 0.4853, 0.6691, 0.4616], ["O", 0.6488, 0.2026, 0.4144], ["O", 0.6868, 0.2703, 0.2527], ["O", 0.8058, 0.7024, 0.5483], ["O", 0.2058, 0.7276, 0.8087], ["Sc", 0.4377, 0.8844, 0.3308], ["Ho", 0.009, 0.1107, 0.6345], ["Ho", 0.9096, 0.3598, 0.2456], ["O", 0.448, 0.5855, 0.5934], ["O", 0.1894, 0.088, 0.3349], ["Sc", 0.9149, 0.3229, 0.6031], ["O", 0.3409, 0.4383, 0.692], ["N", 0.9499, 0.0927, 0.3585], ["N", 0.6844, 0.8884, 0.5586], ["Sc", 0.6677, 0.2189, 0.3329], ["O", 0.5328, 0.0663, 0.6209], ["Sc", 0.1449, 0.4211, 0.691], ["O", 0.3235, 0.3644, 0.5227], ["Ho", 0.0037, 0.5334, 0.78], ["O", 0.9562, 0.4317, 0.6884], ["Sc", 0.9665, 0.5763, 0.3455], ["O", 0.1216, 0.1827, 0.4566], ["O", 0.0053, 0.8952, 0.2559], ["O", 0.4336, 0.0725, 0.3441], ["O", 0.6755, 0.2097, 0.7251], ["N", 0.3285, 0.471, 0.3736], ["O", 0.2514, 0.495, 0.8768], ["N", 0.7548, 0.892, 0.2698], ["O", 0.0094, 0.0953, 0.8436], ["Ho", 0.5224, 0.4627, 0.758], ["Sc", 0.1457, 0.9064, 0.3037], ["Ho", 0.3741, 0.3397, 0.6173], ["Sc", 0.8527, 0.7006, 0.4301], ["O", 0.8435, 0.5182, 0.4081], ["Sc", 0.6645, 0.9981, 0.6209], ["O", 0.3494, 0.1278, 0.5599], ["N", 0.1198, 0.3552, 0.6002], ["O", 0.2433, 0.7956, 0.2908], ["O", 0.8851, 0.186, 0.5378], ["O", 0.5308, 0.653, 0.8164], ["O", 0.0443, 0.7184, 0.7176], ["Ho", 0.325, 0.9154, 0.5933], ["O", 0.8139, 0.8019, 0.7846], ["Sc", 0.6808, 0.0165, 0.2452], ["Sc", 0.3238, 0.6442, 0.817], ["Sc", 0.0614, 0.0273, 0.4039], ["N", 0.0217, 0.7869, 0.3646], ["N", 0.4046, 0.3143, 0.2707], ["N", 0.0145, 0.7059, 0.4822], ["Sc", 0.536, 0.6, 0.3889], ["Ho", 0.7267, 0.7574, 0.6218], ["Sc", 0.1037, 0.3133, 0.5094], ["O", 0.77, 0.0101, 0.7639], ["N", 0.1834, 0.5076, 0.7673], ["Sc", 0.295, 0.4161, 0.2927], ["N", 0.9158, 0.8934, 0.6774], ["O", 0.4414, 0.2437, 0.4382], ["Sc", 0.2657, 0.7697, 0.7271], ["Ho", 0.5693, 0.2242, 0.5585], ["Sc", 0.5328, 0.8618, 0.4976], ["O", 0.1023, 0.8173, 0.6039], ["Sc", 0.3888, 0.2219, 0.3482], ["O", 0.7422, 0.3371, 0.6114], ["O", 0.7205, 0.9968, 0.4519], ["O", 0.4351, 0.7547, 0.7479], ["O", 0.1148, 0.5957, 0.3994], ["N", 0.241, 0.6442, 0.6528], ["O", 0.7444, 0.7314, 0.3677], ["O", 0.9626, 0.3204, 0.4456], ["Ho", 0.1182, 0.3191, 0.821], ["O", 0.3262, 0.3261, 0.7976], ["O", 0.3661, 0.7789, 0.5466], ["O", 0.6305, 0.5453, 0.4501], ["O", 0.7568, 0.51, 0.7587], ["O", 0.0147, 0.0185, 0.5553], ["N", 0.0579, 0.2134, 0.7304], ["Sc", 0.2978, 0.6146, 0.4218], ["Sc", 0.72, 0.3914, 0.69], ["N", 0.3749, 0.8447, 0.4172], ["O", 0.1419, 0.0139, 0.7609], ["Sc", 0.4308, 0.6487, 0.6749], ["O", 0.9252, 0.3255, 0.8055], ["Sc", 0.0352, 0.6229, 0.6427], ["Sc", 0.8501, 0.9909, 0.5111], ["O", 0.8665, 0.1626, 0.2276], ["O", 0.4906, 0.8638, 0.2477], ["O", 0.9124, 0.8918, 0.4568], ["Ho", 0.738, 0.9266, 0.3685], ["O", 0.3525, 0.5769, 0.2438], ["O", 0.2288, 0.9969, 0.4496], ["N", 0.8686, 0.5645, 0.2687], ["O", 0.5146, 0.7485, 0.3447], ["Sc", 0.6285, 0.4232, 0.2649], ["Sc", 0.1212, 0.9247, 0.679], ["O", 0.5479, 0.0569, 0.5049], ["N", 0.3105, 0.9421, 0.6885], ["Sc", 0.2428, 0.2195, 0.7316], ["Sc", 0.8429, 0.699, 0.725], ["Sc", 0.6511, 0.3829, 0.4304], ["Sc", 0.7907, 0.5188, 0.5664], ["O", 0.6454, 0.0352, 0.3265], ["Sc", 0.7683, 0.1914, 0.4711], ["Sc", 0.99, 0.5154, 0.4738], ["N", 0.5011, 0.3078, 0.6909], ["H", 0.3536, 0.2473, 0.2395], ["H", 0.9124, 0.6181, 0.2333], ["H", 0.2779, 0.7848, 0.2559], ["H", 0.3024, 0.5841, 0.2134], ["H", 0.1758, 0.9833, 0.7904], ["H", 0.9567, 0.0514, 0.8758], ["H", 0.5848, 0.661, 0.8482], ["H", 0.2925, 0.4895, 0.9105]]}, "structure_after_r2scan": {"lattice_angstrom": [[11.424, 0.0, 0.0], [-5.712, 9.894, 0.0], [0.0, 0.0, 24.274]], "sites_fractional": [["W", 0.1823, 0.6967, 0.0562], ["Se", 0.8502, 0.3632, 0.9873], ["Se", 0.8503, 0.3633, 0.1239], ["W", 0.3502, 0.0297, 0.0553], ["Se", 0.0165, 0.6963, 0.9868], ["Se", 0.0166, 0.698, 0.125], ["W", 0.1847, 0.1966, 0.0545], ["Se", 0.8499, 0.8629, 0.9865], ["Se", 0.8508, 0.8637, 0.1249], ["W", 0.3494, 0.5298, 0.056], ["Se", 0.0173, 0.1974, 0.9862], ["Se", 0.0199, 0.1957, 0.1237], ["W", 0.515, 0.8616, 0.0554], ["Se", 0.1826, 0.5308, 0.9876], ["Se", 0.1825, 0.5299, 0.1252], ["W", 0.5168, 0.3626, 0.0558], ["Se", 0.1834, 0.0289, 0.9861], ["Se", 0.1839, 0.0304, 0.1241], ["W", 0.684, 0.6971, 0.0559], ["Se", 0.3517, 0.3645, 0.9868], ["Se", 0.3494, 0.3627, 0.1244], ["W", 0.8511, 0.0297, 0.0555], ["Se", 0.5161, 0.6955, 0.9868], ["Se", 0.5172, 0.6967, 0.1245], ["W", 0.6821, 0.1961, 0.0559], ["Se", 0.3487, 0.8618, 0.9866], ["Se", 0.3497, 0.8634, 0.1247], ["W", 0.8506, 0.5308, 0.056], ["Se", 0.5169, 0.1965, 0.9866], ["Se", 0.5154, 0.1956, 0.1249], ["W", 0.0165, 0.8634, 0.0555], ["Se", 0.6839, 0.53, 0.9872], ["Se", 0.6831, 0.5294, 0.1249], ["W", 0.0175, 0.363, 0.0558], ["Se", 0.6829, 0.0295, 0.9871], ["Se", 0.6819, 0.0277, 0.1233], ["O", 0.6217, 0.6382, 0.704], ["Sc", 0.8272, 0.7397, 0.2928], ["O", 0.8351, 0.1405, 0.653], ["O", 0.6366, 0.5951, 0.2678], ["Sc", 0.9371, 0.986, 0.7675], ["O", 0.568, 0.4161, 0.5657], ["Sc", 0.9998, 0.8287, 0.5381], ["Sc", 0.2569, 0.5728, 0.5743], ["O", 0.0909, 0.3122, 0.2874], ["O", 0.2037, 0.1258, 0.6547], ["Sc", 0.5009, 0.5219, 0.5189], ["Sc", 0.4396, 0.041, 0.4352], ["Sc", 0.0204, 0.2836, 0.3706], ["Sc", 0.1579, 0.7909, 0.4253], ["O", 0.1789, 0.5094, 0.4947], ["O", 0.9783, 0.5091, 0.5698], ["Sc", 0.8408, 0.1922, 0.7406], ["Sc", 0.277, 0.1658, 0.493], ["Sc", 0.6404, 0.8033, 0.7551], ["O", 0.8845, 0.3388, 0.3357], ["Sc", 0.5543, 0.7191, 0.2652], ["Sc", 0.4843, 0.1103, 0.6974], ["O", 0.7482, 0.356, 0.5033], ["O", 0.6021, 0.3577, 0.3467], ["O", 0.6029, 0.8326, 0.6693], ["Ho", 0.9804, 0.072, 0.2705], ["O", 0.8206, 0.5791, 0.6486], ["O", 0.4801, 0.6598, 0.4631], ["O", 0.6456, 0.1933, 0.4161], ["O", 0.6844, 0.2574, 0.2538], ["O", 0.8041, 0.6924, 0.5505], ["O", 0.1999, 0.71, 0.8117], ["Sc", 0.4369, 0.8774, 0.3324], ["Ho", 0.0061, 0.1021, 0.6358], ["Ho", 0.9044, 0.348, 0.2486], ["O", 0.4417, 0.5751, 0.5935], ["O", 0.1868, 0.0801, 0.3348], ["Sc", 0.9121, 0.3138, 0.6049], ["O", 0.342, 0.4319, 0.693], ["N", 0.9455, 0.083, 0.3591], ["N", 0.686, 0.8821, 0.5604], ["Sc", 0.662, 0.2072, 0.3349], ["O", 0.5282, 0.0571, 0.6224], ["Sc", 0.1437, 0.4121, 0.6915], ["O", 0.3174, 0.3515, 0.524], ["Ho", 0.0037, 0.5216, 0.7809], ["O", 0.9529, 0.4217, 0.6903], ["Sc", 0.9578, 0.5607, 0.348], ["O", 0.1147, 0.1709, 0.4575], ["O", 0.0037, 0.889, 0.2553], ["O", 0.4347, 0.0661, 0.3457], ["O", 0.6719, 0.2009, 0.7271], ["N", 0.3243, 0.465, 0.3736], ["O", 0.26, 0.4762, 0.8776], ["N", 0.756, 0.8855, 0.2718], ["O", 0.0033, 0.0845, 0.8449], ["Ho", 0.5171, 0.4537, 0.756], ["Sc", 0.1437, 0.8997, 0.3031], ["Ho", 0.367, 0.3306, 0.6185], ["Sc", 0.8455, 0.6905, 0.4323], ["O", 0.8394, 0.5083, 0.4116], ["Sc", 0.662, 0.9906, 0.6225], ["O", 0.3435, 0.1101, 0.5597], ["N", 0.1177, 0.3452, 0.6017], ["O", 0.2525, 0.8018, 0.2863], ["O", 0.8835, 0.1788, 0.5393], ["O", 0.5277, 0.6388, 0.816], ["O", 0.0405, 0.7071, 0.7195], ["Ho", 0.3221, 0.9074, 0.5947], ["O", 0.8085, 0.792, 0.7856], ["Sc", 0.6808, 0.0093, 0.2462], ["Sc", 0.3197, 0.6284, 0.8171], ["Sc", 0.0577, 0.0167, 0.4047], ["N", 0.0141, 0.7769, 0.3633], ["N", 0.405, 0.3084, 0.272], ["N", 0.0138, 0.6993, 0.4831], ["Sc", 0.5321, 0.5938, 0.3916], ["Ho", 0.7275, 0.7514, 0.6238], ["Sc", 0.101, 0.3045, 0.5113], ["O", 0.7669, 0.0011, 0.7649], ["N", 0.1776, 0.4936, 0.7681], ["Sc", 0.2906, 0.408, 0.293], ["N", 0.9133, 0.8856, 0.6789], ["O", 0.4369, 0.2335, 0.4396], ["Sc", 0.26, 0.7588, 0.729], ["Ho", 0.5637, 0.2137, 0.5606], ["Sc", 0.5332, 0.8533, 0.5001], ["O", 0.0996, 0.8076, 0.6056], ["Sc", 0.3857, 0.2124, 0.3501], ["O", 0.7371, 0.3256, 0.613], ["O", 0.7178, 0.9877, 0.4532], ["O", 0.4291, 0.741, 0.7486], ["O", 0.1107, 0.5881, 0.3996], ["N", 0.2357, 0.6339, 0.6543], ["O", 0.7397, 0.7231, 0.3695], ["O", 0.9581, 0.312, 0.4468], ["Ho", 0.1142, 0.3069, 0.8202], ["O", 0.324, 0.3173, 0.7979], ["O", 0.3665, 0.7729, 0.5489], ["O", 0.6266, 0.5365, 0.4519], ["O", 0.7431, 0.4984, 0.7595], ["O", 0.0145, 0.0116, 0.5566], ["N", 0.056, 0.2047, 0.7305], ["Sc", 0.293, 0.6076, 0.4235], ["Sc", 0.7164, 0.3815, 0.6916], ["N", 0.371, 0.8359, 0.4173], ["O", 0.1374, 0.0047, 0.762], ["Sc", 0.4305, 0.6421, 0.6745], ["O", 0.9239, 0.3151, 0.8075], ["Sc", 0.0314, 0.6141, 0.6441], ["Sc", 0.851, 0.9854, 0.5118], ["O", 0.8665, 0.1533, 0.2253], ["O", 0.4917, 0.8533, 0.2457], ["O", 0.9094, 0.8823, 0.4579], ["Ho", 0.7346, 0.9185, 0.3705], ["O", 0.356, 0.5659, 0.2403], ["O", 0.2239, 0.9883, 0.448], ["N", 0.8692, 0.5484, 0.2685], ["O", 0.5147, 0.7424, 0.3455], ["Sc", 0.6281, 0.4143, 0.2675], ["Sc", 0.1176, 0.9159, 0.6797], ["O", 0.5471, 0.0493, 0.5066], ["N", 0.3064, 0.9316, 0.6903], ["Sc", 0.2404, 0.2076, 0.7324], ["Sc", 0.8383, 0.6873, 0.7266], ["Sc", 0.6465, 0.3726, 0.4328], ["Sc", 0.7832, 0.5067, 0.5688], ["O", 0.6434, 0.0249, 0.3272], ["Sc", 0.7641, 0.1823, 0.4734], ["Sc", 0.986, 0.5069, 0.4762], ["N", 0.4957, 0.297, 0.6899], ["H", 0.3515, 0.2382, 0.2421], ["H", 0.9164, 0.613, 0.2362], ["H", 0.3028, 0.8104, 0.2526], ["H", 0.3103, 0.6157, 0.2328], ["H", 0.1696, 0.9735, 0.7921], ["H", 0.9297, 0.0493, 0.8708], ["H", 0.588, 0.6498, 0.8458], ["H", 0.3321, 0.4575, 0.8856]]}, "definitions": "The barrier for holes is the channel's valence edge less the insulator's, and that for electrons is the insulator's conduction edge less the channel's. By our own rule, the glass's valence edge passes over one filled level for every 20 anions, which in oxides usually puts it 0.2 to 0.7 eV under the highest, and with nitrogen can put it further. Its conduction edge passes over up to as many empty levels that are spread over fewer than ten atoms.", "run_times": ["r²SCAN and HSE06 on the channel in our DFT code, 2 runs (3 to 12 atoms): 24 to 45 s each on 16 vCPUs (AMD EPYC, Intel Xeon).", "melt, quench and vibrations of the glass with PET-MAD, 6 runs (106 atoms): 2,029 to 2,406 s each on 4 vCPUs (AMD EPYC).", "r²SCAN relaxation of the glass in our DFT code, 6 runs (106 atoms): 216 to 1,196 s each on 16 vCPUs (AMD EPYC, Intel Xeon).", "levels of the glass in our DFT code, once with HSE06 and twice with dielectric-dependent PBE0, 6 runs (106 atoms): 260 to 444 s each on 16 vCPUs (AMD EPYC).", "melt and quench of the film with PET-MAD, 16 runs (139 atoms): 805 to 3,148 s each on 4 vCPUs (AMD EPYC, Intel Xeon).", "relaxation of the sheet on the film with PET-MAD and D3, 16 runs (175 atoms): 411 to 931 s each on 4 vCPUs (AMD EPYC).", "r²SCAN+rVV10 relaxation of the stack in our DFT code, 16 runs (175 atoms): 119 to 485 s each on 16 vCPUs (AMD EPYC, Intel Xeon)."]}